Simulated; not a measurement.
{"formula": "CsLiFe2Br8", "space_group": "C2/m", "property": "effective masses", "method": {"name": "r²SCAN+U+rVV10 without spin–orbit coupling or phonons, as the bare bands' conductivity masses, averaged over each edge's carriers at 300 K", "program": "The DFT code and BoltzTraP2 26.3.1"}, "notes": ["A carrier's mass is the harmonic mean over directions.", "The distance to the next band is the least at one k-point, among the states within 0.1 eV of the edge.", "The masses are averaged over magnetic domains.", "The moments are held in their order, which a real crystal may have lost at 300 K. Another order, even of nearly the same energy, can halve or double a heavy mass.", "Values are capped at 50 mₑ. A heavier mass is only rough, and the interpolation's noise can make it far too light.", "These masses can depend strongly on the U, and with the same U two codes differed by a quarter in one of our tests. Real carriers in such a crystal may hop as small polarons, which are left out.", "The remaining notes are on the crystal's structure and ground state.", "In our tests on five chlorides and bromides, the gap in r²SCAN with a U was up to 1.5 eV too narrow.", "r²SCAN+U+rVV10 can choose the wrong magnetic order, or give one to a crystal that really has none."], "caution": "Some of these results are doubtful; see the notes after them.", "values": {"electron_mass_mₑ": 37, "electron_masses_by_direction_mₑ": {"at 14° from the normal to the bc plane": 29, "along b": 38, "at 14° from c": 48}, "electron_density_of_states_mass_mₑ": 15, "effective_density_of_conduction_states_at_300_K_per_cm3": 1.5e+21, "distance_to_the_next_conduction_band_of_its_spin_eV": 0.0, "hole_mass_mₑ": 3.0, "hole_masses_by_direction_mₑ": {"along b": 1.2, "at 3° from a": 6.4, "at 3° from the normal to the ab plane": "over 50"}, "hole_density_of_states_mass_mₑ": 4.2, "effective_density_of_valence_states_at_300_K_per_cm3": 2.1e+20, "distance_to_the_next_valence_band_of_its_spin_eV": 0.05}, "structure": {"cell": {"a": 10.819, "b": 7.568, "c": 9.953, "beta": 102.07}, "sites": [["Cs", "2a", 0, 0, 0], ["Li", "2c", 0, 0, 0.5], ["Fe", "4i", 0.4027, 0, 0.7047], ["Br", "4i", 0.2469, 0, 0.5029], ["Br", "4i", 0.3259, 0, 0.9092], ["Br", "8j", 0.037, 0.2525, 0.7052]], "relaxed_in": "r²SCAN+U+rVV10 (U = 2.5 eV on Fe)", "starting_structure": "a calculated one from the Alexandria database"}, "ground_state": {"method": "r²SCAN+U+rVV10", "program": "dft", "energy_above_hull_meV_per_atom": 37, "magnetic_order": "antiferromagnetic"}, "notes_on_the_results": {"notes": ["Holes: 1.19 mₑ along b, 6.42 at 3° from a and 63 at 3° from the normal to the ab plane, with a harmonic mean of 2.96. Their density-of-states mass, with all bands and valleys, is 4.18 mₑ. At the edge's own wavevector, the next band of its spin lies 0.12 eV lower. Among the states within 0.1 eV of the edge, that vertical distance falls to about 0.05 eV.", "The magnetic cell is twice as large as the crystal's primitive cell. That folds the bands, so the next band can be the same one, brought from another wavevector."], "on_the_method": {"known_error": "We have no test on magnets or on bands as narrow as its electrons', whose masses depend strongly on the functional and the U, and whose real carriers often hop as small polarons."}}, "run_times": {"this_property": ["r²SCAN+U+rVV10 single point with band energies, 5 runs (24 atoms, 54 k-points, spin-polarised): from 50 s (bands at 120 k-points) to 3.5 min (bands at 320 k-points) on 16 vCPUs, summing to 10 min.", "BoltzTraP2, band interpolation and Boltzmann transport (24 atoms, 36 bands, 430 irreducible k-points): 10 s on 4 vCPUs (AMD EPYC).", "Together these used 2.8 vCPU-hours."]}}